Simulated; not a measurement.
{"formula": "LuPb2", "space_group": "I4/mmm", "property": "orbital make-up of the electronic states", "method": {"name": "r²SCAN, with Löwdin's projections of the states", "program": "our DFT code", "known_error": "In our tests on 61 crystals, our DFT code and VASP agreed within 0.05 eV on a centre and 1 point on a share nine times in ten, but another choice of orbitals often changes a share by 10 to 60% of itself, and typically moves a centre by 0.1 eV, or by 0.3 for an early metal's d and 0.7 for a metal's p."}, "notes": ["Our DFT code projects the states on free atoms' orbitals, made orthogonal by Löwdin's method, and our own script averages over energy, so counts and shares are approximate.", "A shell's centre is the mean energy of the middle 80% of its filled states, over all its element's atoms, and its marks are the means around their 10% and 90% points. Its count includes its share of the bonds, so a formally empty shell has one too.", "Energies are from the Fermi level, and states are counted down to −12 eV, or −17 for Lu 5d, Pb 6s and Pb 6p. A shell may have gaps between its marks, so its centre is a mean and needn't be a level. Weight in a distant band can pull a mark far out, and the centre too.", "Densities of states are of both spins, and are converged to about 5%, except beside narrow peaks and in dips. Those at the Fermi level are averaged over about 0.1 eV, so beside a steep edge they take in its tail.", "The rest of the states lies in shells that aren't named, such as most elements' outer s, or in no orbital, as between the atoms. Most metals' empty p shells aren't projected on, so their neighbours' counts and shares take in part of that weight.", "The d shell of Lu is wide enough to take in part of the neighbours' states, so its weight in the filled states and at the Fermi level can be too high.", "r²SCAN puts Lu's filled 4f levels too high, so their centre is too shallow.", "These states are calculated without spin–orbit coupling, which would split Lu 4f and Pb 6p."], "structure": {"cell": {"a": 3.922, "c": 10.902}, "sites": [["Lu", "2a", 0, 0, 0], ["Pb", "4e", 0, 0, 0.3386]], "relaxed_in": "r²SCAN", "starting_structure": "a calculated one from the Materials Project"}, "values": {"filled_shells": {"Lu 5d": {"electrons_per_atom": 2.0, "centre_eV": -2.3, "lower_mark_eV": -8.5, "upper_mark_eV": -0.2}, "Lu 4f": {"electrons_per_atom": 14.0, "centre_eV": -5.65, "lower_mark_eV": -5.7, "upper_mark_eV": -5.6}, "Pb 6s": {"electrons_per_atom": 1.6, "centre_eV": -8.37, "lower_mark_eV": -10.4, "upper_mark_eV": -3.9}, "Pb 6p": {"electrons_per_atom": 2.5, "centre_eV": -2.31, "lower_mark_eV": -6.8, "upper_mark_eV": -0.4}}, "states_at_the_fermi_level_per_eV_per_atom": 0.86, "mean_states_per_eV_per_atom_in_ranges_from_the_fermi_level": {"−1.5 to 0 eV": 0.7, "−0.3 to 0 eV": 0.85, "0 to 0.3 eV": 0.86, "0 to 1.5 eV": 0.64}, "shares_at_the_fermi_level_percent": {"Lu 5d": 46, "Pb 6p": 46, "Pb 6s": 3, "the rest": 4}, "states_at_the_fermi_level_per_eV_per_atom_of_its_element": {"Lu 5d": 1.2, "Lu 4f": 0.001, "Pb 6s": 0.043, "Pb 6p": 0.6}}, "ground_state": {"method": "r²SCAN", "program": "our DFT code", "energy_above_hull_meV_per_atom": 164, "magnetic_order": "none"}, "repeats": [{"of": "the analysis of the shells", "report": ["Our own script projected VASP's r²SCAN states of our DFT code's structure on free atoms' orbitals, made orthogonal by Löwdin's method, so counts and shares are approximate.", "Filled states per atom, of the shells that this analysis covers, with their centre, and in brackets their mean energies around the 10% and the 90% mark: Lu 5d, 2.0 electrons at −2.31 eV (−8.44 to −0.18); Lu 4f, 14.0 electrons at −5.77 eV (−5.79 to −5.75); Pb 6s, 1.6 electrons at −8.38 eV (−10.42 to −3.81); Pb 6p, 2.5 electrons at −2.27 eV (−6.71 to −0.39).", "Energies are from the Fermi level, and states are counted down to −12 eV, or −17 for Lu 5d, Pb 6s and Pb 6p. A shell may have gaps between its marks, and a little weight in a distant band can pull either one far out. The d shell of Lu is wide enough to take in part of its neighbours' states, so its count can be too high."]}, {"of": "the analysis of the Fermi level", "report": ["Our own script projected VASP's r²SCAN states of our DFT code's structure on free atoms' orbitals, made orthogonal by Löwdin's method, so counts and shares are approximate.", "States at the Fermi level, per eV and per atom of each element: Lu 5d 1.187, Lu 4f 0.001, Pb 6s 0.045 and Pb 6p 0.606. So the states there are 46% Lu 5d, 3% Pb 6s, 47% Pb 6p and 4% in other orbitals. The d shell of Lu is wide enough to take in part of its neighbours' states, so its share can be too high.", "All the states, of both spins, per eV and atom: 0.862 at the Fermi level. Below it they average 0.846 over 0.3 eV and 0.704 over 1.5 eV, and above it 0.861 and 0.638.", "Within 1.5 eV of the Fermi level, and averaged over about 0.1 eV, that density is highest (0.88) at +0.10 eV, and stays above half of that from −1.73 to +0.78 eV, which reaches beyond those 1.5 eV. It is lowest (0.36) at +1.00 eV."]}], "notes_on_the_results": {"notes": ["Within 1.5 eV of the Fermi level the density of states, per eV and atom and averaged over about 0.1 eV, is highest (0.88) at +0.10 eV. It stays above half of that from −1.73 to +0.78 eV, which reaches beyond those 1.5 eV. Within 1.5 eV of the Fermi level it is lowest (0.36) at +1.00 eV.", "The remaining notes are on the crystal's structure and ground state.", "The crystal lies 164 meV per atom above another structure of this formula, one built by analogy with a form of YPb₂, in space group Cmcm."]}, "run_times": {"this_property": ["Our DFT code, r²SCAN single point with density of states (3 atoms, 10×10×10 k-mesh, 18×18×18 k-mesh for the density of states): 27 s on 4 vCPUs (AMD EPYC)."]}}